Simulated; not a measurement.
{"formula": "MnTeO4", "space_group": "Cmmm", "property": "orbital make-up of the electronic states", "method": {"name": "r²SCAN+U (U = 1.7 eV on Mn), with Löwdin's projections of the states", "program": "our DFT code", "known_error": "In our tests on eleven compounds of Cr to Ni, VASP's U, which acts on other orbitals than our DFT code's, gave the d states 1 to 9 points more of the valence edge, in one made the lowest empty state another band's, and moved the d states' centre up by up to 0.4 eV and the anion's p down by up to 0.6 in the five where those were compared, while another choice of orbitals often changes a share by 10 to 60% of itself."}, "notes": ["Our DFT code projects the states on free atoms' orbitals, made orthogonal by Löwdin's method, and our own script averages over energy, so counts and shares are approximate.", "A shell's centre is the mean energy of the middle 80% of its filled states, over all its element's atoms, and its marks are the means around their 10% and 90% points. Its count includes its share of the bonds, so a formally empty shell has one too.", "What a shell has below the lowest energy that is counted, as in the 2s bands of N, O and F, is left out, so its count can be short.", "Energies are from the Fermi level, and states are counted down to −12 eV, or −17 for Te 5s. A shell may have gaps between its marks, so its centre is a mean and needn't be a level. Weight in a distant band can pull a mark far out, and the centre too.", "The U lowers the filled states of the shell that it acts on and raises the empty ones, so these figures depend on its size.", "Densities of states are of both spins, and are converged to about 5%, except beside narrow peaks and in dips. Those at the Fermi level are averaged over about 0.1 eV, so beside a steep edge they take in its tail.", "The rest of the states lies in shells that aren't named, such as most elements' outer s, or in no orbital, as between the atoms. Most metals' empty p shells aren't projected on, so their neighbours' counts and shares take in part of that weight.", "These states are calculated without spin–orbit coupling, which would split Te 5p.", "The remaining notes are on the crystal's structure and ground state.", "r²SCAN+U can choose the wrong magnetic order, or give one to a crystal that really has none."], "caution": "The crystal's structure or ground state is in some doubt; see the notes after the results.", "values": {"filled_shells": {"Mn 3d": {"electrons_per_atom": 5.1, "centre_eV": -3.14, "lower_mark_eV": -5.8, "upper_mark_eV": -1.0}, "Te 5s": {"electrons_per_atom": 0.8, "centre_eV": -11.89, "lower_mark_eV": -13.0, "upper_mark_eV": -6.1}, "Te 5p": {"electrons_per_atom": 1.3, "centre_eV": -7.71, "lower_mark_eV": -8.7, "upper_mark_eV": -5.2}, "O 2p": {"electrons_per_atom": 5.0, "centre_eV": -4.77, "lower_mark_eV": -8.0, "upper_mark_eV": -2.5}}, "states_at_the_fermi_level_per_eV_per_atom": 0.15, "mean_states_per_eV_per_atom_in_ranges_from_the_fermi_level": {"−1.5 to 0 eV": 0.18, "−0.3 to 0 eV": 0.14, "0 to 0.3 eV": 0.076, "0 to 1.5 eV": 0.098}, "shares_at_the_fermi_level_percent": {"O 2p": 46, "Mn 3d": 43, "Te 5s": 6, "Te 5p": 1, "the rest": 5}, "states_at_the_fermi_level_per_eV_per_atom_of_its_element": {"Mn 3d": 0.37, "Te 5s": 0.049, "Te 5p": 0.007, "O 2p": 0.1}}, "structure": {"cell": {"a": 6.514, "b": 7.036, "c": 3.126}, "sites": [["Mn", "2a", 0, 0, 0], ["Te", "2c", 0.5, 0, 0.5], ["O", "4h", 0.2102, 0, 0.5], ["O", "4i", 0, 0.3183, 0]], "relaxed_in": "r²SCAN+U (U = 1.7 eV on Mn)", "starting_structure": "a calculated one from the Alexandria database"}, "ground_state": {"method": "r²SCAN+U", "program": "our DFT code", "energy_above_hull_meV_per_atom": 62, "magnetic_order": "antiferromagnetic"}, "notes_on_the_results": {"notes": ["Within 1.5 eV of the Fermi level the density of states, per eV and atom and averaged over about 0.1 eV, is highest (0.37) at −0.95 eV. It stays above half of that from −1.13 to −0.73 eV. Within 1.5 eV of the Fermi level it is lowest (0.042) at +0.35 eV.", "The remaining notes are on the crystal's structure and ground state.", "Another structure of this formula, one built by analogy with a form of CoTeO₄, in space group P2_1/c, lies 35 meV per atom below the crystal.", "The electrons with a U may settle in several states, and this is the lowest that a search found in this cell.", "The crystal comes out as a metal with its U, which suits insulators: a U favours moments, and an order of charges or orbitals that would open a gap can be missed."]}, "run_times": {"this_property": ["Our DFT code, r²SCAN+U single point with density of states (12 atoms, 330 k-points, 2,100-point k-mesh for the density of states, spin-polarised): 43 s on 16 vCPUs (Intel Xeon)."]}}